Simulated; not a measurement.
{"formula": "Bi4(P2Se6)3", "space_group": "P-1", "property": "point defect", "of": {"defect": "Br on Se's site", "site": ["Se", "2i", 0.1725, 0.7771, 0.3009]}, "method": {"name": "HSE06 supercell at one k-point, with the atoms held where r²SCAN+rVV10 left them after a search in PBEsol, and corrected for its size", "program": "VASP 6.6.1, with our DFT code for the band gap and the permittivities, and pydefect 0.10.1 for the correction", "known_error": "Twenty donors' levels were 0.13 eV from measured ones on average, but the eight deeper than 0.1 eV were 0.3 off and the worst 1.2."}, "notes": ["Only the nearest neighbours are listed, so longer bonds may be left out.", "The remaining notes are on the crystal's structure and ground state.", "Without spin–orbit coupling, the gap in r²SCAN+rVV10 of a compound of Pb, Bi or Po can be far wider than the real one, as it is in PbTe and Bi₂Te₃.", "With spin–orbit coupling a gap in r²SCAN+rVV10 is usually too narrow, so it needn't be nearer the real one than the gap without."], "caution": "Some of these results are doubtful; see the notes after them.", "structure": {"cell": {"a": 6.796, "b": 12.261, "c": 17.899, "alpha": 93.81, "beta": 90.43, "gamma": 91.58}, "sites": [["Bi", "2i", 0.0211, 0.1001, 0.1128], ["Bi", "2i", 0.0664, 0.4673, 0.8108], ["Bi", "2i", 0.4317, 0.9721, 0.3103], ["Bi", "2i", 0.4704, 0.6053, 0.6158], ["P", "2i", 0.0525, 0.1647, 0.7716], ["P", "2i", 0.0611, 0.4894, 0.4423], ["P", "2i", 0.0732, 0.8248, 0.113], ["P", "2i", 0.4278, 0.4131, 0.1512], ["P", "2i", 0.4308, 0.0792, 0.4872], ["P", "2i", 0.4523, 0.7468, 0.8197], ["Se", "2i", 0.1168, 0.9888, 0.7494], ["Se", "2i", 0.1203, 0.3179, 0.4193], ["Se", "2i", 0.1432, 0.6553, 0.0835], ["Se", "2i", 0.155, 0.3782, 0.0861], ["Se", "2i", 0.1593, 0.4362, 0.6271], ["Se", "2i", 0.1725, 0.7771, 0.3009], ["Se", "2i", 0.1651, 0.0294, 0.4216], ["Se", "2i", 0.1677, 0.1043, 0.9519], ["Se", "2i", 0.1986, 0.7008, 0.7463], ["Se", "2i", 0.3009, 0.1887, 0.244], ["Se", "2i", 0.3144, 0.2706, 0.779], ["Se", "2i", 0.3273, 0.9396, 0.114], ["Se", "2i", 0.3344, 0.5949, 0.446], ["Se", "2i", 0.3514, 0.8501, 0.5869], ["Se", "2i", 0.3552, 0.5102, 0.9203], ["Se", "2i", 0.3643, 0.1668, 0.5938], ["Se", "2i", 0.3753, 0.5095, 0.258], ["Se", "2i", 0.3886, 0.8322, 0.9267]], "relaxed_in": "r²SCAN+rVV10", "starting_structure": "a measured one from the Crystallography Open Database"}, "values": {"host_band_gap_eV": 2.04, "stable_charges": [1, -1], "transition_levels": [{"charges": "+1/-1", "above_valence_band_eV": 1.5, "below_conduction_band_eV": 0.54}]}, "ground_state": {"method": "r²SCAN+rVV10", "program": "our DFT code", "energy_above_hull_meV_per_atom": 0, "magnetic_order": "none"}, "notes_on_the_results": {"notes": ["Charges from +1 to −1 were calculated, in a supercell of 112 atoms whose images lie 13.6 Å apart. There, at one mean-value k-point, away from Γ, VASP relaxed 13 defect structures with PBEsol, and then, with r²SCAN+rVV10, the best at each charge that the defect held. A relaxation stops, often at its first step in the second functional, once it is predicted to gain under 4 meV more in the first or 8 meV in the second, and that gain is counted. One that runs out of steps may have up to 50 meV left. The size correction (after Kumagai and Oba) uses a static permittivity of 22 to 40 by axis. Of three sites it is on the one that is lowest at a charge of +1, by 0.08 and 0.14 eV in PBEsol. Its other charges were started only there, and on another site its levels may differ. Of the 18 sites that Se has, only three were calculated.", "VASP then ran HSE06 on four of the defect's structures and on the perfect cell, with the atoms held. Those are the states that were stable in r²SCAN or might become so, and the hybrid hasn't tested any other charge. The valence-band top is the perfect cell's highest level, moved by r²SCAN's step from its k-point to the true top, and the gap of 2.0 eV is HSE06's by our DFT code. These values leave out spin–orbit coupling, which narrows the ground state's gap by 0.39 eV.", "As the Fermi level rises through the gap, the defect's charge goes from +1 to −1. (+1/−1) lies 1.50 eV above the valence-band top and 0.54 eV below the conduction-band bottom. It takes more than one electron at once (negative U), and there the charge 0 lies 0.33 eV higher.", "Counting from the valence-band top, the study from r²SCAN+rVV10's energies, in the same gap, has (+1/−1) at 1.44 eV.", "At a charge of +1, it has 1 P at 2.26 Å, where Se had 1 P at 2.16 Å. At a charge of −1, it has 1 Bi at 2.67 Å, 1 P at 3.17 Å and 1 Se at 3.24 Å, where Se had 1 P at 2.16 Å, and lies 1.6 Å off the site, and one Bi atom has moved 0.8 Å towards the defect's site.", "Another form of this crystal is 1 meV per atom lower, so this one may be unstable to a distortion that this supercell can't hold.", "The remaining notes are on the crystal's structure and ground state.", "The ground state's band edges weren't searched for again with spin–orbit coupling, so its gap with that may be too wide."]}, "run_times": {"this_property": ["Our DFT code, r²SCAN single point, 2 runs (56 atoms): 22 s (6 k-points) and 65 s (30 k-points) on 16 vCPUs (AMD EPYC).", "Our DFT code, r²SCAN single point with band energies, 4 runs (56 atoms): from 45 s (18 k-points, bands at 4 k-points) to 2.5 min (6 k-points, bands at 70 k-points) on 16 vCPUs (AMD EPYC), summing to 6.3 min.", "Our DFT code, HSE06 single point with band energies (56 atoms, 4 k-points, bands at 3 k-points): 31 min on 32 vCPUs (AMD EPYC).", "Our DFT code, r²SCAN DFPT Γ-point phonons, permittivity and Born charges with their ground state (56 atoms, 12 k-points, further k-points of its own for the field's response): 33 min on 16 vCPUs (AMD EPYC).", "pydefect, finite-size charge corrections, 25 runs: 2 to 5 s each on 4 vCPUs, summing to 71 s.", "Its runs, timed or not, include those on the perfect crystal, and the semilocal search for the defect's structures."]}}